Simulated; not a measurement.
{"formula": "CoRh5S8", "space_group": "F-43m", "property": "band gap", "method": {"name": "HSE06, without phonons or spin–orbit coupling", "program": "dft", "known_error": "In our tests on 44 magnetic insulators of 3d metals, HSE06 missed the measured gap, mostly an edge of absorption, by 0.7 eV on average, and was usually too wide."}, "notes": ["The least direct gap is taken within one spin.", "HSE06 can open a false gap in a magnetic chalcogenide, pnictide or intermetallic compound of V, Cr, Fe, Co or Ni that is really a metal, or make a real gap far too wide: in one of our tests three times the measured one.", "The remaining notes are on the crystal's structure and ground state.", "r²SCAN's large moments can open a gap in a chalcogenide or pnictide of Fe, Co or Ni that is really a metal, as FeSe is, though a real gap may also be over twice as wide.", "r²SCAN can choose the wrong magnetic order, or give one to a crystal that really has none."], "caution": "The crystal's structure or ground state is in some doubt; see the notes after the results.", "values": {"band_gap_eV": 0.79, "gap_type": "between opposite spins", "valence_top_at": "W", "conduction_bottom_at": "X", "least_direct_gap_eV": 1.08, "least_direct_gap_at": "W"}, "structure": {"cell": {"a": 9.83}, "sites": [["Co", "4a", 0, 0, 0], ["Rh", "4c", 0.25, 0.25, 0.25], ["Rh", "16e", 0.625, 0.625, 0.625], ["S", "16e", 0.3854, 0.3854, 0.3854], ["S", "16e", 0.8671, 0.8671, 0.8671]], "relaxed_in": "r²SCAN", "starting_structure": "a calculated one from the Alexandria database"}, "ground_state": {"method": "r²SCAN", "program": "dft", "energy_above_hull_meV_per_atom": 48, "band_gap_eV": 0.09, "magnetic_order": "ferrimagnetic"}, "notes_on_the_results": {"notes": ["The valence top is in the spin of the negative moments, and the conduction bottom in the other.", "The remaining notes are on the crystal's structure and ground state.", "The ground state leaves out spin–orbit coupling, which is strong on Rh, and can change or remove the moments, and with them the order and any gap."]}, "run_times": {"this_property": ["HSE06 single point with band energies, 2 runs (14 atoms, 3×3×3 k-mesh, bands at 4 k-points, spin-polarised): 32 to 33 s each on 16 vCPUs (AMD EPYC).", "PBEsol+U single point, 4 runs (14 atoms, 16 k-points, spin-polarised): 9 to 18 s each on 4 vCPUs (Intel Xeon), summing to 53 s.", "PBEsol+U search for the lowest filling of the orbitals (14 atoms, 16 k-points, spin-polarised, light settings): 19 s on 4 vCPUs (Intel Xeon).", "Together these used 22 vCPU-minutes."]}}